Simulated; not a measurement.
{"formula": "Au4ZnBi", "space_group": "P4/mmm", "property": "Mössbauer parameters", "of": {"nucleus": "197Au"}, "method": {"name": "r²SCAN", "program": "dft", "known_error": "Those of linear gold(I) were 11 to 38% too small, and those of square-planar gold(III) up to 1.9 mm/s off, most of all where the measured one is near zero."}, "notes": ["Spin–orbit coupling is left out, which can move the gradients at and beside Au and Bi. In our tests it moved some heavy elements' by next to nothing, and Bi's in Bi₂Se₃ by over half."], "caution": "Some of these results are doubtful; see the notes after them.", "values": {"sites": {"Au1": {"isomer_shift_mm_per_s": null, "quadrupole_splitting_mm_per_s": 0.06}, "Au2": {"isomer_shift_mm_per_s": null, "quadrupole_splitting_mm_per_s": -0.7, "Vzz_1e21_V_per_m2": -6.61, "asymmetry": 0, "Vzz_axis": "along c (towards a neighbouring Au)"}}}, "structure": {"cell": {"a": 3.287, "c": 10.567}, "sites": [["Au", "2g", 0, 0, 0.2961], ["Au", "2h", 0.5, 0.5, 0.1347], ["Zn", "1a", 0, 0, 0], ["Bi", "1d", 0.5, 0.5, 0.5]], "relaxed_in": "r²SCAN", "starting_structure": "a calculated one from the Alexandria database"}, "ground_state": {"method": "r²SCAN", "program": "dft", "energy_above_hull_meV_per_atom": 100, "magnetic_order": "none"}, "notes_on_the_results": {"notes": ["The parameters are for atoms at rest. Velocities are for the γ ray of 77.3 keV. The splitting has the sign of eQVzz, for the ground level's tabulated quadrupole moment Q of +547 mb (Stone, IAEA, INDC(NDS)-0833, 2021). A site's number counts its element's sites in the structure's order.", "At Au1 the isomer shift comes out as +0.47 mm/s.", "At Au1, a coarser mesh of k-points changes the quadrupole splitting by 0.02 mm/s.", "So its gradient, in 10²¹ V/m², isn't given as a value: Vzz = +0.54 along c (towards a neighbouring Zn) and η = 0.", "At Au2 the isomer shift comes out as +0.88 mm/s.", "By Löwdin's projections in the DFT code, Au1's d orbitals hold 9.77 electrons, and dxy + dx²−y² − (dxz + dyz)/2 − dz² is +0.01, with z along the axis of Vzz; Au2's d orbitals hold 9.79 electrons, and dxy + dx²−y² − (dxz + dyz)/2 − dz² is +0.01, with z along the axis of Vzz. These counts move charge from anions to cations, so they compare only between sites with like neighbours, and to about 0.03 electron. A positive imbalance makes Vzz more positive, but uneven p orbitals, which aren't counted, often outweigh it.", "The isomer shift is against a source in Pt, from the density at the nucleus by a straight line that is fitted to the measured shifts of 12 sites. It misses those by nearly a fifth of their range, so the shift isn't given as a value."]}, "run_times": {"this_property": ["r²SCAN single point with electric field gradients (6 atoms, 3,380 k-points): 1.7 min on 4 vCPUs (Intel Xeon).", "r²SCAN single point with electric field gradients on a coarser k-mesh as a check (6 atoms, 1,568 k-points): 14 s on 4 vCPUs (Intel Xeon).", "r²SCAN single point (6 atoms, 726 k-points): 19 s on 4 vCPUs (Intel Xeon).", "Together these used 8.9 vCPU-minutes."]}}